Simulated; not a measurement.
{"formula": "In2TeO6", "space_group": "P321", "property": "point defect", "of": {"defect": "Sn on In's site", "site": ["In", "3f", 0.7065, 0, 0.5]}, "method": {"name": "HSE06 supercell at one k-point, with the atoms held where r²SCAN left them after a search in PBEsol, and corrected for its size", "program": "VASP 6.6.1, with our DFT code for the band gap and the permittivities, and pydefect 0.10.1 for the correction"}, "notes": ["Charges from +1 to −1 were calculated, in a supercell of 81 atoms whose images lie 10.2 Å apart. There, at one mean-value k-point, away from Γ, VASP relaxed eleven defect structures with PBEsol, and then, with r²SCAN, the best at each charge that the defect held. A relaxation stops, often at its first step in the second functional, once it is predicted to gain under 4 meV more in the first or 8 meV in the second, and that gain is counted. One that runs out of steps may have up to 50 meV left. The size correction (after Kumagai and Oba) uses a static permittivity of 11.3 to 11.7 by axis. Of two sites it is on the one that is lowest at a charge of +1, by 0.32 eV in PBEsol. Its other charges were started only there, and on another site its levels may differ.", "Only the nearest neighbours are listed, so longer bonds may be left out.", "The remaining notes are on the crystal's structure and ground state.", "The gap of an oxide of Zn, Cd, In or tetravalent Sn in r²SCAN is often half the real one."], "caution": "Some of these results are doubtful; see the notes after them.", "structure": {"cell": {"a": 8.923, "c": 4.845}, "sites": [["In", "3e", 0.3698, 0, 0], ["In", "3f", 0.7065, 0, 0.5], ["Te", "1a", 0, 0, 0], ["Te", "2d", "1/3", "2/3", 0.4913], ["O", "6g", 0.0864, 0.2059, 0.2194], ["O", "6g", 0.1285, 0.5887, 0.2677], ["O", "6g", 0.2206, 0.46, 0.7148]], "relaxed_in": "r²SCAN", "starting_structure": "a calculated one from the Materials Project"}, "values": {"host_band_gap_eV": 3.09, "stable_charges": [1, 0], "transition_levels": [{"charges": "+1/0", "above_valence_band_eV": 3.06, "below_conduction_band_eV": 0.03, "kind": "shallow donor"}]}, "ground_state": {"method": "r²SCAN", "program": "our DFT code", "energy_above_hull_meV_per_atom": 0, "magnetic_order": "none"}, "notes_on_the_results": {"notes": ["VASP then ran HSE06 on two of the defect's structures and on the perfect cell, with the atoms held. Those are the states that were stable in r²SCAN or might become so, and the hybrid hasn't tested any other charge. The valence-band top is the perfect cell's highest level, moved by r²SCAN's step from its k-point to the true top, and the gap of 3.1 eV is HSE06's by our DFT code. These values leave out spin–orbit coupling, which hardly changes the ground state's gap.", "As the Fermi level rises through the gap, the defect's charge goes from +1 to 0. (+1/0) is shallow: no deeper state of its electron was found, and a hydrogen-like model with a calculated band mass of 0.24 free-electron masses binds it by roughly 0.025 eV. No negative state was found to be stable in the gap.", "Counting from the valence-band top, the study from r²SCAN's energies, in the same gap, has (+1/0) shallow, about 0.025 eV from the conduction-band bottom by a hydrogen-like model.", "At a charge of +1, it has 6 O at 2.04 to 2.12 Å, where In had 6 O at 2.11 to 2.21 Å.", "In HSE06 some of the charge is in a band at a charge of 0, so that state is left out.", "At a charge of −1 the extra electrons spread widely from each of the search's usual starting structures that settled in PBEsol, whose conduction band lies too low. So four distorted starting structures were relaxed again at a k-point where that band lies 1.31 eV higher. None gave a settled structure with those electrons localised in the gap. A DX centre isn't ruled out.", "These further numbers aren't settled. A state at a charge of 0 isn't counted, since some of the charge is in a band. If it is counted, then by HSE06's own states, at +1 and 0, (+1/0) lies 0.45 eV inside the conduction band. The energy of so spread an electron depends on the cell. At its one k-point, the perfect crystal's lowest empty level lies 0.78 eV above the conduction-band bottom, and the electron gains up to 0.13 eV by exchange with itself.", "A shallow level's depth isn't the hybrid's own, since the model takes its mass and permittivity from the study in r²SCAN. HSE06 often makes so wide a gap too narrow, by a few tenths of an eV or, in the widest, by over 2 eV, so levels may lie further from one edge or both than is given, and one just inside the true gap may be missed.", "The remaining notes are on the crystal's structure and ground state.", "An estimate puts this formula's other structure higher. It rests on a stored DFT result in our DFT code's r²SCAN+rVV10, shifted by a fit to the scale of our DFT code's r²SCAN. Only the shift depends on a structure that a learned potential relaxed."], "on_the_method": {"known_error": "Twenty donors' levels were 0.13 eV from measured ones on average, but the eight deeper than 0.1 eV were 0.3 off and the worst 1.2."}}, "run_times": {"this_property": ["Our DFT code, r²SCAN single point (27 atoms, 36 k-points): 20 s on 4 vCPUs (Intel Xeon 6975P-C).", "Our DFT code, HSE06 single point with band energies (27 atoms, 36 k-points, bands at 1 k-point): 66 s on 16 vCPUs (AMD EPYC).", "Our DFT code, r²SCAN single point with band energies (27 atoms, 72 k-points, bands at 4 k-points): 27 s on 4 vCPUs (Intel Xeon 6975P-C).", "Our DFT code, r²SCAN DFPT Γ-point phonons, permittivity and Born charges with their ground state (27 atoms, 45 k-points, further k-points of its own for the field's response): 2.2 min on 16 vCPUs (AMD EPYC).", "pydefect, finite-size charge corrections, 13 runs: 1 to 3 s each on 4 vCPUs, summing to 32 s.", "Its runs, timed or not, include those on the perfect crystal, and the semilocal search for the defect's structures."]}}